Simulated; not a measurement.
{"formula": "HfTiRh2", "space_group": "Fm-3m", "property": "relaxed structure and formation energy", "method": {"name": "r²SCAN", "program": "dft", "known_error": "On alloys and other crystals with few anions or none in our tests, it missed measured formation enthalpies by 0.05 eV per atom and volumes by 1.5% on average. Its competing phases and elements may have used any of our builds. Put on one zero, their energies agreed within 0.13 meV per atom in nine of ten, but about one magnetic run in fifty ended in another state."}, "notes": ["A learned potential took the relaxation's first steps, and DFT finished it. No distortion of lower symmetry was looked for, except any that an order of spins or orbitals brings, so the crystal may be unstable against one.", "The values with spin–orbit coupling rest on a further run, with no atom moved. All the others leave it out.", "The hull is built from a list of measured and predicted phases of these elements, in the same method. Most of those were relaxed by a learned potential and then loosely by DFT, which in a few left the potential's cell as it was.", "In our tests the cohesive energies of 22 transition metals missed by 0.4 eV per atom on average, and a compound carries its elements' errors in proportion.", "The states at the Fermi level are averaged over about 0.1 eV.", "The formation energy is relative to hcp Hf, ω-Ti (lower in r²SCAN than its usual form) and fcc Rh.", "Our list of phases has no other structure of this formula, so none was compared."], "values": {"formation_energy_eV_per_atom": -0.803, "energy_above_hull_meV_per_atom": 88, "cohesive_energy_eV_per_atom": 6.29, "band_gap_eV": 0.0, "states_at_fermi_level_per_eV_per_atom": 1.14, "unenhanced_sommerfeld_coefficient_mJ_per_K2_per_mol_of_atoms": 2.68, "density_g_per_cm3": 11.19, "volume_Å3_per_atom": 16.03, "magnetic_order": "none", "formation_energy_with_spin_orbit_eV_per_atom": -0.808, "band_gap_with_spin_orbit_eV": 0.0, "states_at_fermi_level_with_spin_orbit_per_eV_per_atom": 1.13, "dimensions_of_bonding": 3, "is_polar": false, "nearest_neighbours_Å": {"Hf–Rh": 2.75, "Ti–Rh": 2.75}, "neighbours": {"Hf": "8 Rh at 2.75 Å and 6 Ti at 3.18 Å", "Ti": "8 Rh at 2.75 Å and 6 Hf at 3.18 Å", "Rh": "4 Ti at 2.75 Å, 4 Hf at 2.75 Å and 6 Rh at 3.18 Å"}, "lowest_mixture_of_other_formulas": [{"formula": "Hf2TiRh3", "space_group": "Immm", "share_of_atoms": 0.75, "formation_energy_eV_per_atom": -0.917, "structure_is_by_analogy": true}, {"formula": "TiRh", "space_group": "Cmcm", "share_of_atoms": 0.25, "formation_energy_eV_per_atom": -0.814, "structure_is_by_analogy": true}], "energy_above_that_mixture_meV_per_atom": 88}, "structure": {"cell": {"a": 6.354}, "sites": [["Hf", "4a", 0, 0, 0], ["Ti", "4b", 0.5, 0.5, 0.5], ["Rh", "8c", 0.25, 0.25, 0.25]], "relaxed_in": "r²SCAN", "before_relaxation": {"source": "a calculated one from the Alexandria database", "space_group": "Fm-3m", "cell": {"a": 6.39}, "sites": [["Hf", "4a", 0, 0, 0], ["Ti", "4b", 0.5, 0.5, 0.5], ["Rh", "8c", 0.25, 0.25, 0.25]]}}, "notes_on_the_results": {"notes": ["Weak moments appear on a coarse mesh of k-points, but not on the finest."]}, "run_times": {"relaxation_and_ground_state": ["The learned potential PET-MAD, first guess at the structure, which DFT may not use (4 atoms): 13 s on 4 vCPUs (Intel Xeon).", "r²SCAN single point, 11 runs: from 4 s (4 atoms, 8×8×8 k-mesh, light settings) to 29 s (8 atoms, 256 k-points, spin-polarised, light settings) on 4 vCPUs (Intel Xeon), summing to 1.9 min.", "r²SCAN relaxation, 3 runs (4 atoms): from 14 s (8×8×8 k-mesh, spin-polarised, 4 steps) to 23 s (8×8×8 k-mesh, spin-polarised, 5 steps) on 4 vCPUs (Intel Xeon), summing to 58 s.", "r²SCAN relaxation, 2 runs (4 atoms, 15×15×15 k-mesh, spin-polarised, 4 steps): 15 to 20 s each on 16 vCPUs (Intel Xeon).", "r²SCAN single point with band energies (4 atoms, 9×9×9 k-mesh, bands at 132 k-points): 8 s on 4 vCPUs (Intel Xeon).", "r²SCAN single point with density of states (4 atoms, 13×13×13 k-mesh): 13 s on 4 vCPUs (Intel Xeon).", "r²SCAN+SOC single point with density of states (4 atoms, 13×13×13 k-mesh): 9 s on 16 vCPUs (Intel Xeon).", "Together these used 26 vCPU-minutes."]}}